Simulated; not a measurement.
{"formula": "YHf2NiCu2Al3", "space_group": "Amm2", "property": "relaxed structure and formation energy", "method": {"name": "r²SCAN", "program": "dft", "known_error": "On alloys and other crystals with few anions or none in our tests, it missed measured formation enthalpies by 0.05 eV per atom and volumes by 1.5% on average. Its competing phases and elements may have used any of our builds. Put on one zero, their energies agreed within 0.13 meV per atom in nine of ten, but about one magnetic run in fifty ended in another state."}, "notes": ["A learned potential took the relaxation's first steps, and DFT finished it. No distortion of lower symmetry was looked for, except any that an order of spins or orbitals brings, so the crystal may be unstable against one.", "The values with spin–orbit coupling rest on a further run, with no atom moved. All the others leave it out.", "The hull is built from a list of measured and predicted phases of these elements, in the same method. Most of those were relaxed by a learned potential and then loosely by DFT, which in a few left the potential's cell as it was.", "In our tests the cohesive energies of 22 transition metals missed by 0.4 eV per atom on average, and a compound carries its elements' errors in proportion.", "The states at the Fermi level are averaged over about 0.1 eV.", "A label such as Al1 counts that element's sites, in the structure's order.", "Our list of phases has no other structure of this formula, so none was compared."], "structure": {"cell": {"a": 4.025, "b": 11.439, "c": 6.544}, "sites": [["Y", "2a", 0, 0, 0], ["Hf", "4d", 0, 0.2045, 0.3844], ["Ni", "2a", 0, 0, 0.5709], ["Cu", "4e", 0.5, 0.1724, 0.09], ["Al", "2b", 0.5, 0, 0.3497], ["Al", "4e", 0.5, 0.1223, 0.7032]], "relaxed_in": "r²SCAN", "before_relaxation": {"source": "a calculated one from the Open Quantum Materials Database", "space_group": "Amm2", "cell": {"a": 3.883, "b": 11.716, "c": 6.726}, "sites": [["Y", "2a", 0, 0, 0], ["Hf", "4d", 0, 0.2041, 0.3858], ["Ni", "2a", 0, 0, 0.5753], ["Cu", "4e", 0.5, 0.1727, 0.089], ["Al", "2b", 0.5, 0, 0.3515], ["Al", "4e", 0.5, 0.1232, 0.7032]]}}, "values": {"formation_energy_eV_per_atom": -0.506, "energy_above_hull_meV_per_atom": 40, "cohesive_energy_eV_per_atom": 4.96, "band_gap_eV": 0.0, "states_at_fermi_level_per_eV_per_atom": 0.58, "unenhanced_sommerfeld_coefficient_mJ_per_K2_per_mol_of_atoms": 1.36, "density_g_per_cm3": 7.86, "volume_Å3_per_atom": 16.74, "magnetic_order": "none", "formation_energy_with_spin_orbit_eV_per_atom": -0.506, "band_gap_with_spin_orbit_eV": 0.0, "states_at_fermi_level_with_spin_orbit_per_eV_per_atom": 0.57, "dimensions_of_bonding": 3, "is_polar": true, "nearest_neighbours_Å": {"Cu–Al": 2.46, "Ni–Al": 2.48, "Hf–Ni": 2.64, "Y–Ni": 2.81}, "neighbours": {"Y": "1 Ni at 2.81 Å, 4 Cu at 2.88 Å, 6 Al (2 at 3.05 and 4 at 3.13 Å) and 4 Hf (2 at 3.44 and 2 at 3.46 Å)", "Hf": "1 Ni at 2.64 Å, 4 Cu (2 at 2.80 and 2 at 2.81 Å), 6 Al (2 at 3.05, 2 at 3.06 and 2 at 3.09 Å), 2 Hf at 3.43 Å and 2 Y at 3.44 and 3.46 Å", "Ni": "6 Al (2 at 2.48 and 4 at 2.60 Å), 2 Hf at 2.64 Å and 1 Y at 2.81 Å", "Cu": "3 Al (1 at 2.46 and 2 at 2.60 Å), 4 Hf (2 at 2.80 and 2 at 2.81 Å) and 2 Y at 2.88 Å", "Al1": "2 Ni at 2.48 Å, 2 Cu at 2.60 Å, 2 Al at 2.70 Å, 2 Y at 3.05 Å and 4 Hf at 3.09 Å", "Al2": "2 Cu at 2.46 and 2.60 Å, 2 Ni at 2.60 Å, 2 Al at 2.70 and 2.80 Å, 4 Hf (2 at 3.05 and 2 at 3.06 Å) and 2 Y at 3.13 Å"}, "shortest_distances_of_other_pairs_Å": {"Cu–Cu": 3.72}, "lowest_mixture_of_other_formulas": [{"formula": "Hf3NiCu2Al3", "space_group": "P-62m", "share_of_atoms": 0.5, "formation_energy_eV_per_atom": -0.545, "structure_is_from": "OQMD"}, {"formula": "YCuAl", "space_group": "P-62m", "share_of_atoms": 0.333, "formation_energy_eV_per_atom": -0.483, "structure_is_from": "the Materials Project"}, {"formula": "HfNiAl", "space_group": "P-62m", "share_of_atoms": 0.167, "formation_energy_eV_per_atom": -0.674, "structure_is_from": "the Materials Project"}], "energy_above_that_mixture_meV_per_atom": 40}, "notes_on_the_results": {"notes": ["The formation energy is relative to hcp Y (ferromagnetic in r²SCAN, unlike the real metal; the moments lower that metal by about 40 meV per Y atom), hcp Hf, ferromagnetic fcc Ni, fcc Cu and fcc Al.", "No lower state came from starting with parallel or opposed spins."]}, "run_times": {"relaxation_and_ground_state": ["The learned potential PET-OMat, first guess at the structure, which DFT may not use (9 atoms): 10 s on 4 vCPUs (AMD EPYC).", "r²SCAN single point, 9 runs (9 atoms): from 15 s (224 k-points, light settings) to 38 s (648 k-points) on 4 vCPUs (AMD EPYC), summing to 3.6 min.", "r²SCAN single point, 5 runs (spin-polarised, light settings): from 15 s (9 atoms, 224 k-points) to 34 s (18 atoms, 162 k-points) on 16 vCPUs (AMD EPYC), summing to 1.9 min.", "r²SCAN relaxation (9 atoms, 240 k-points, 7 steps): 18 s on 16 vCPUs (AMD EPYC).", "r²SCAN single point with band energies (9 atoms, 300 k-points, bands at 237 k-points): 19 s on 16 vCPUs (AMD EPYC).", "r²SCAN single point with density of states (9 atoms, 175 k-points, 1,400-point k-mesh for the density of states): 11 s on 16 vCPUs (AMD EPYC).", "r²SCAN+SOC single point with density of states (9 atoms, 175 k-points, 1,400-point k-mesh for the density of states): 39 s on 16 vCPUs (AMD EPYC).", "Together these used 68 vCPU-minutes."]}}